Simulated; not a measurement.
{"formula": "VB2", "space_group": "P6/mmm", "property": "the elastic constants, and the bulk, shear and Young's moduli", "method": {"name": "small strains, starting from the crystal as relaxed in SCAN", "program": "VASP 6.6.1", "run_in": "SCAN", "as_run": ["VASP strained the relaxed crystal, in SCAN."], "in_general": "The cell is strained slightly along each independent direction, its atoms are relaxed, and the elastic constants are read from the stresses, in the ground state's own method and magnetic order. The moduli are Hill's means for a dense polycrystal at 0 K. They say how a perfect crystal gives at first, and nothing of when it yields or breaks. Our DFT code, VASP or ABINIT gives the forces and stresses, and our own scripts fit the constants to them. Outside our DFT code they also relax the atoms, and they correct VASP's stress for its cutoff."}, "notes": ["VASP strained the relaxed crystal, in SCAN."], "values": {"bulk_modulus_in_GPa": 303, "shear_modulus_in_GPa": 257, "Young's_modulus_in_GPa": 601}, "structure": {"cell": {"a": 2.977, "c": 3.015}, "sites": [["V", "1a", 0, 0, 0], ["B", "2d", "1/3", "2/3", 0.5]], "relaxed_in": "SCAN", "starting_structure": "a measured one from the Crystallography Open Database"}, "notes_on_the_results": {"notes": ["Elastic constants in GPa (atoms relaxed under strains of about 2%, x along a and y in the plane of a and b): C₁₁ = 733, C₁₂ = 126, C₁₃ = 130, C₃₃ = 519, C₄₄ = 231.", "A polycrystal, by Hill's mean: bulk modulus 303 GPa, shear modulus 257 GPa, Young's modulus 601 GPa, Poisson's ratio 0.17."]}, "run_times": {"this_calculation": ["The learned potential PET-OMat, finite-difference Hessian to precondition DFT's relaxation, 4 runs (3 atoms): 1 to 9 s each on 4 vCPUs (AMD EPYC), summing to 19 s.", "VASP, SCAN relaxation in a fixed cell for the elastic constants, 4 runs (3 atoms, 15,000 k-points): from 87 s (1 step) to 9.4 min (2 steps) on 16 vCPUs, summing to 20 min.", "Together these used 5.2 vCPU-hours."]}}